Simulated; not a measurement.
{"formula": "CoAl2Cr3S8", "space_group": "R3m", "property": "a calculation that gave no result", "of": {"calculation": "magnetocrystalline anisotropy", "settings": {"functional": "r2SCAN", "self-consistent": false}}, "method": {"name": "magnetocrystalline anisotropy, for the crystal as relaxed in r²SCAN", "program": "dft"}, "notes": ["The remaining notes are on the crystal's structure and ground state.", "r²SCAN's large moments can open a gap in a chalcogenide or pnictide of Fe, Co or Ni that is really a metal, as FeSe is, though a real gap may also be over twice as wide.", "r²SCAN can choose the wrong magnetic order, or give one to a crystal that really has none."], "structure": {"cell": {"a": 7.009, "c": 17.327}, "sites": [["Co", "3a", 0, 0, 0], ["Al", "3a", 0, 0, 0.2532], ["Al", "3a", 0, 0, 0.6356], ["Cr", "9b", 0.1706, 0.8294, 0.4605], ["S", "3a", 0, 0, 0.3851], ["S", "3a", 0, 0, 0.8689], ["S", "9b", 0.1586, 0.8414, 0.7156], ["S", "9b", 0.1777, 0.8223, 0.2107]], "relaxed_in": "r²SCAN", "starting_structure": "a calculated one, made by putting other elements into a structure from the Materials Project or the Crystallography Open Database and relaxing it with the learned potential PET-OMat"}, "ground_state": {"method": "r²SCAN", "program": "dft", "energy_above_hull_meV_per_atom": 0, "magnetic_order": "antiferromagnetic"}, "notes_on_the_results": {"notes": ["The anisotropy is not settled, since the spins' response to spin–orbit coupling comes out unstable. An unstable response may be the method's fault, or the calculated collinear order may be no minimum."]}, "run_times": {"this_calculation": ["r²SCAN single point with force-theorem magnetic anisotropy, stopped by an error, 3 runs (28 atoms, 32 k-points, spin-polarised): 74 s to 2.6 min each on 16 vCPUs, summing to 5.7 min."]}}